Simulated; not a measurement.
{"material": "amorphous SiO₂/largely crystalline HfO₂ with an oxide layer of 50% La and 50% Th", "family": "dipole layers between amorphous silica and largely crystalline hafnia", "design": {"dopant": "Th", "codopant": "La", "share": 50}, "added_cations_1e14_per_cm2": {"La": 3.63, "Th": 3.63}, "method": "Learned potentials made this structure. NEP89 quenched the two films, and PET-MAD relaxed them, and then, with every mass set to 25 u, melted the middle of the stack at 5000 K, held it at 3200 K for 4.5 ps, cooled it to 1400 K in 9 ps and then to 100 K, and relaxed it. r²SCAN at 500 eV (PAW, Γ point, dipole correction) then relaxed it for up to 12 steps, towards 0.12 eV/Å. Atoms tagged 0 stayed where the potentials put them, and those tagged 2 moved as one body. The undoped stacks' and crystalline oxides' values were calculated beforehand in the DFT code, with the same PAW files. A threshold shift is the vacuum step of a blank, which is the same stack with a layer of HfO₂, less this stack's.", "check_against_measurements": "This method missed its check: for six elements, differences between mean shifts were 0.32 V off, where 0.25 was allowed and predicting no change gives 0.44. That supports a large change's direction, and not its size. The other quantities are unchecked. No measured shift was compared for Th.", "limits": "There is no silicon channel, gate metal or fixed charge, and the layer was put at the interface by hand. The potentials have no explicit long-range electrostatics. PET-MAD's energies favour large dipoles more than r²SCAN's do, so it probably exaggerates differences between layers. The slab's free faces can set its gap. The melt's height is fixed by an assumed volume for each oxide, which the added thickness mostly repeats.", "note": "This is one small glass. Its step scatters from glass to glass by 0.6 to 1.2 V, depending on the layer, so only the mean of many is a prediction. A state's shares are as the DFT code divides it among the atoms, and another division would give other shares.", "zero_of_the_shifts": "The blank only adds HfO₂ to HfO₂, which should shift nothing, yet its vacuum step lies 0.26 ± 0.05 V from that of the stack with no layer, for an unknown cause. So the zero of these shifts is unsure by about that much, and those from the blank were mostly more negative than the measured ones.", "threshold_shift_of_all_cells_V": {"mean": -0.472, "standard_error": 0.069, "cells": 128, "mean_from_the_stack_with_no_layer": -0.207}, "r2SCAN": {"vacuum_step_hafnia_less_silica_eV": -1.73, "slab_gap_eV": 3.188, "highest_filled_state_shares": {"Si": 0.01, "O": 0.91, "Hf": 0.01, "La": 0.01, "Th": 0.06}, "lowest_empty_state_shares": {"Si": 0.0, "O": 0.39, "Hf": 0.61, "La": 0.0, "Th": 0.0}, "threshold_shift_V": 0.57, "largest_force_left_eV_per_angstrom": 0.064, "dopants": {"La": {"effective_coordination_number": 6.09, "oxygen_bond_angstrom": 2.475, "share_of_its_oxygens_on_Si": 0.24, "share_of_its_oxygens_on_Hf": 0.64}, "Th": {"effective_coordination_number": 5.65, "oxygen_bond_angstrom": 2.337, "share_of_its_oxygens_on_Si": 0.55, "share_of_its_oxygens_on_Hf": 0.35}}, "Si_O_Si_bridges": 41, "oxygens_on_one_Si": 14, "O_O_bonds": 0}, "structure_from_the_learned_potentials": {"cell_angstrom": [10.5, 10.5, 30.0], "elements": "Si Si O O Si O Si O Si Si O O O O O O Si O O Si O O Si O O O O O Si O O O O Si O O Si Si O O Si O Si Si O O Si Si O O O O O O Si O O O O O O O Si O O Si O Si Si O O Si O O O O O O Hf O Hf O O O Hf O O O O O O O Hf O O Hf O O O Hf O Hf Hf Hf Hf O Hf O Hf Hf O Hf O O O O O Hf O O Hf Hf O O Hf Hf O O O O O O O O O Hf Hf O O O Hf O Hf Hf O O La O Th O Th Th Th O O O O La La O O O O O O La", "tags": "0101000011100001110111100100111111100110000111000101011000111001111011102221111221112111112212221111212212212112212121122121211112111222112111121111111111111111111111", "positions_angstrom": [[4.026, 0.804, 6.145], [1.086, 6.373, 13.858], [7.85, 9.579, 5.299], [6.36, 5.448, 9.974], [6.425, 9.243, 6.056], [7.815, 1.216, 8.512], [9.622, 6.257, 5.974], [5.628, 2.714, 8.792], [6.571, 9.359, 10.518], [2.911, 3.123, 12.301], [10.382, 4.848, 9.912], [0.784, 2.546, 5.454], [5.471, 4.987, 5.505], [0.204, 5.222, 5.273], [9.85, 6.064, 7.592], [4.366, 6.737, 8.624], [6.675, 1.709, 9.549], [1.851, 2.092, 13.065], [6.724, 6.075, 7.566], [5.953, 6.613, 8.917], [1.795, 4.07, 11.596], [3.924, 2.4, 11.21], [0.308, 4.65, 11.481], [9.876, 7.841, 5.627], [8.093, 5.905, 5.464], [3.023, 8.318, 11.091], [2.8, 4.302, 5.393], [1.184, 4.244, 7.466], [6.894, 5.789, 11.453], [6.403, 9.107, 12.08], [1.886, 6.09, 8.783], [2.7, 2.148, 8.96], [7.535, 2.471, 10.683], [4.019, 2.884, 9.611], [8.189, 6.696, 11.394], [3.598, 0.368, 7.678], [8.024, 10.09, 8.422], [3.392, 5.472, 8.717], [2.488, 10.108, 12.733], [4.524, 2.376, 5.989], [1.084, 0.961, 5.757], [5.212, 10.276, 5.672], [9.383, 9.387, 5.868], [8.156, 3.088, 12.018], [2.631, 6.784, 13.705], [5.932, 0.336, 10.098], [1.238, 4.073, 5.854], [2.177, 0.593, 8.467], [4.113, 4.438, 7.646], [6.391, 3.138, 14.853], [6.049, 7.687, 5.658], [3.704, 4.463, 9.94], [2.629, 0.649, 5.276], [8.127, 9.533, 9.948], [7.348, 1.808, 14.64], [6.734, 9.429, 7.658], [9.28, 9.691, 7.474], [1.032, 0.646, 7.345], [9.707, 3.567, 12.007], [3.768, 3.786, 13.489], [1.876, 10.306, 9.828], [10.432, 10.447, 5.175], [4.257, 4.004, 6.088], [8.066, 1.983, 13.18], [7.252, 4.414, 12.336], [1.866, 9.427, 11.239], [0.368, 9.045, 11.564], [0.467, 5.274, 8.486], [2.272, 0.756, 13.908], [6.124, 8.017, 9.714], [8.566, 1.769, 15.715], [6.55, 6.152, 5.971], [5.477, 9.757, 24.013], [7.943, 8.337, 22.67], [2.927, 9.88, 24.126], [3.441, 9.394, 16.039], [7.922, 6.668, 20.801], [0.153, 1.02, 22.057], [4.097, 3.223, 15.417], [10.45, 9.908, 24.169], [9.779, 1.334, 23.816], [3.165, 5.006, 18.41], [0.186, 8.269, 22.102], [4.652, 5.055, 15.895], [9.546, 4.671, 23.683], [8.47, 0.858, 18.386], [8.228, 6.743, 14.395], [2.319, 3.116, 16.42], [5.328, 5.07, 21.964], [0.208, 4.797, 22.022], [3.038, 6.538, 24.054], [7.967, 4.486, 22.499], [4.228, 1.095, 20.16], [0.542, 2.997, 23.963], [8.412, 6.363, 24.144], [6.698, 9.942, 22.443], [6.508, 0.426, 14.731], [3.646, 3.086, 20.231], [6.083, 4.567, 19.162], [1.66, 6.475, 18.736], [5.507, 1.281, 22.207], [3.91, 8.346, 20.33], [4.182, 8.22, 23.564], [1.872, 2.993, 22.437], [5.006, 0.198, 16.014], [2.695, 8.247, 22.15], [1.583, 9.943, 22.52], [8.831, 2.89, 19.997], [4.234, 1.034, 23.817], [6.976, 10.166, 18.946], [0.696, 4.624, 18.416], [9.604, 8.012, 23.721], [0.352, 6.423, 24.025], [5.329, 8.044, 21.939], [2.772, 4.785, 22.209], [8.092, 9.99, 20.736], [5.76, 1.724, 24.825], [2.188, 3.053, 18.523], [0.143, 6.661, 20.059], [8.629, 2.943, 24.525], [6.908, 6.312, 22.626], [9.944, 4.544, 20.011], [8.018, 0.853, 23.095], [0.458, 1.84, 17.929], [4.301, 4.921, 23.718], [7.116, 6.375, 18.867], [0.324, 6.002, 12.394], [3.04, 1.17, 18.516], [2.836, 10.038, 20.567], [3.458, 2.998, 23.887], [8.121, 8.261, 18.676], [2.849, 6.499, 20.516], [5.19, 6.98, 19.327], [5.53, 6.75, 24.0], [2.712, 1.129, 22.295], [1.665, 6.447, 22.456], [4.387, 4.997, 20.079], [2.916, 8.156, 18.513], [5.99, 4.276, 24.504], [5.431, 9.828, 20.343], [10.006, 1.257, 19.673], [0.715, 5.124, 14.885], [9.295, 8.35, 20.305], [6.819, 2.79, 23.585], [0.187, 7.606, 14.436], [3.709, 1.152, 14.588], [7.342, 2.965, 17.895], [5.672, 6.314, 12.402], [4.291, 8.108, 12.892], [8.683, 5.176, 18.567], [0.111, 2.829, 15.603], [6.432, 5.527, 14.567], [9.492, 6.416, 16.202], [5.825, 9.51, 17.428], [5.073, 2.022, 16.749], [0.066, 9.762, 19.555], [0.684, 7.49, 17.316], [9.08, 8.263, 12.67], [4.513, 7.344, 16.832], [1.132, 0.62, 15.064], [6.944, 6.396, 16.85], [9.016, 4.246, 16.094], [5.97, 1.46, 19.191], [5.361, 7.606, 14.746], [0.99, 2.87, 20.337], [1.603, 9.908, 17.35]]}, "structure_after_r2SCAN": {"cell_angstrom": [10.5, 10.5, 30.0], "elements": "Si Si O O Si O Si O Si Si O O O O O O Si O O Si O O Si O O O O O Si O O O O Si O O Si Si O O Si O Si Si O O Si Si O O O O O O Si O O O O O O O Si O O Si O Si Si O O Si O O O O O O Hf O Hf O O O Hf O O O O O O O Hf O O Hf O O O Hf O Hf Hf Hf Hf O Hf O Hf Hf O Hf O O O O O Hf O O Hf Hf O O Hf Hf O O O O O O O O O Hf Hf O O O Hf O Hf Hf O O La O Th O Th Th Th O O O O La La O O O O O O La", "tags": "0101000011100001110111100100111111100110000111000101011000111001111011102221111221112111112212221111212212212112212121122121211112111222112111121111111111111111111111", "positions_angstrom": [[4.026, 0.804, 6.145], [1.129, 6.257, 13.838], [7.85, 9.579, 5.299], [6.337, 5.386, 9.931], [6.425, 9.243, 6.056], [7.815, 1.216, 8.512], [9.622, 6.257, 5.974], [5.628, 2.714, 8.792], [6.58, 9.334, 10.511], [2.954, 3.043, 12.294], [10.417, 4.79, 9.908], [0.784, 2.546, 5.454], [5.471, 4.987, 5.505], [0.204, 5.222, 5.273], [9.85, 6.064, 7.592], [4.361, 6.733, 8.618], [6.668, 1.696, 9.539], [1.898, 2.0, 13.064], [6.724, 6.075, 7.566], [5.947, 6.592, 8.91], [1.828, 4.003, 11.63], [3.954, 2.358, 11.18], [0.346, 4.585, 11.469], [9.876, 7.841, 5.627], [8.093, 5.905, 5.464], [2.989, 8.19, 11.026], [2.8, 4.302, 5.393], [1.184, 4.244, 7.466], [6.914, 5.696, 11.396], [6.408, 9.038, 12.063], [1.881, 6.094, 8.779], [2.686, 2.144, 8.961], [7.576, 2.453, 10.635], [4.021, 2.878, 9.592], [8.212, 6.591, 11.32], [3.598, 0.368, 7.678], [8.024, 10.09, 8.422], [3.386, 5.47, 8.718], [2.536, 10.01, 12.643], [4.524, 2.376, 5.989], [1.084, 0.961, 5.757], [5.212, 10.276, 5.672], [9.383, 9.387, 5.868], [8.201, 3.018, 11.978], [2.67, 6.661, 13.679], [5.944, 0.318, 10.106], [1.238, 4.073, 5.854], [2.177, 0.593, 8.467], [4.113, 4.438, 7.646], [6.468, 2.973, 14.833], [6.049, 7.687, 5.658], [3.684, 4.452, 9.936], [2.629, 0.649, 5.276], [8.131, 9.515, 9.942], [7.413, 1.647, 14.562], [6.734, 9.429, 7.658], [9.28, 9.691, 7.474], [1.032, 0.646, 7.345], [9.751, 3.498, 12.005], [3.844, 3.66, 13.483], [1.888, 10.26, 9.802], [10.432, 10.447, 5.175], [4.257, 4.004, 6.088], [8.112, 1.874, 13.1], [7.283, 4.33, 12.299], [1.869, 9.334, 11.177], [0.372, 8.991, 11.548], [0.467, 5.274, 8.486], [2.329, 0.621, 13.834], [6.13, 7.989, 9.711], [8.65, 1.558, 15.607], [6.55, 6.152, 5.971], [5.486, 9.569, 23.945], [7.952, 8.15, 22.603], [2.936, 9.693, 24.058], [3.476, 9.212, 15.98], [7.932, 6.492, 20.741], [0.158, 0.844, 21.995], [4.168, 3.022, 15.388], [10.459, 9.72, 24.101], [9.788, 1.146, 23.748], [3.2, 4.816, 18.353], [0.194, 8.078, 22.044], [4.705, 4.849, 15.878], [9.554, 4.484, 23.616], [8.514, 0.652, 18.299], [8.282, 6.538, 14.358], [2.386, 2.93, 16.368], [5.341, 4.872, 21.9], [0.217, 4.597, 21.964], [3.047, 6.35, 23.986], [7.976, 4.298, 22.432], [4.282, 0.913, 20.077], [0.551, 2.809, 23.895], [8.42, 6.176, 24.076], [6.707, 9.754, 22.375], [6.579, 0.263, 14.625], [3.692, 2.897, 20.169], [6.127, 4.376, 19.088], [1.692, 6.279, 18.702], [5.515, 1.094, 22.14], [3.932, 8.161, 20.264], [4.191, 8.032, 23.497], [1.88, 2.805, 22.369], [5.077, -0.027, 15.898], [2.703, 8.059, 22.082], [1.592, 9.756, 22.452], [8.872, 2.695, 19.913], [4.242, 0.846, 23.749], [7.012, 9.974, 18.869], [0.73, 4.438, 18.364], [9.613, 7.825, 23.653], [0.36, 6.236, 23.957], [5.342, 7.857, 21.884], [2.781, 4.598, 22.142], [8.115, 9.791, 20.671], [5.768, 1.536, 24.757], [2.228, 2.854, 18.46], [0.19, 6.462, 20.045], [8.638, 2.756, 24.457], [6.917, 6.124, 22.559], [9.978, 4.348, 19.948], [8.026, 0.666, 23.028], [0.511, 1.639, 17.859], [4.31, 4.733, 23.651], [7.144, 6.194, 18.802], [0.354, 5.946, 12.368], [3.091, 0.983, 18.45], [2.883, 9.854, 20.518], [3.467, 2.81, 23.82], [8.188, 8.064, 18.602], [2.895, 6.306, 20.464], [5.222, 6.789, 19.259], [5.539, 6.562, 23.933], [2.721, 0.941, 22.228], [1.674, 6.26, 22.388], [4.434, 4.804, 19.992], [2.94, 7.976, 18.466], [5.999, 4.089, 24.437], [5.474, 9.625, 20.266], [10.041, 1.064, 19.576], [0.76, 4.971, 14.814], [9.326, 8.166, 20.239], [6.828, 2.603, 23.518], [0.231, 7.47, 14.462], [3.779, 0.971, 14.503], [7.402, 2.791, 17.792], [5.697, 6.21, 12.349], [4.304, 7.989, 12.796], [8.719, 5.003, 18.527], [0.183, 2.648, 15.496], [6.433, 5.388, 14.503], [9.528, 6.21, 16.168], [5.898, 9.315, 17.329], [5.146, 1.767, 16.672], [0.108, 9.575, 19.519], [0.713, 7.302, 17.304], [9.119, 8.109, 12.641], [4.521, 7.149, 16.772], [1.193, 0.448, 14.985], [6.982, 6.198, 16.791], [9.095, 4.035, 16.084], [6.024, 1.265, 19.124], [5.37, 7.453, 14.681], [1.03, 2.683, 20.279], [1.631, 9.686, 17.263]]}, "run_times": ["melt and quench of 2 cells with the learned potential PET-MAD, 64 runs (166 atoms): 2,621 to 6,286 s each on 4 vCPUs (AMD EPYC, Intel Xeon).", "r²SCAN relaxation, 128 runs (166 atoms): 142 to 2,035 s each on 16 vCPUs (AMD EPYC, Intel Xeon).", "HSE06 single point, 4 runs (166 atoms): 445 to 639 s each on 16 vCPUs (AMD EPYC)."]}